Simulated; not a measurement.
{"formula": "La2Cu2AsO2Te", "space_group": "P4mm", "property": "orbital make-up of the electronic states", "method": {"name": "r²SCAN, with Löwdin's projections of the states", "program": "our DFT code", "known_error": "In our tests on 61 crystals, our DFT code and VASP agreed within 0.05 eV on a centre and 1 point on a share nine times in ten, but another choice of orbitals often changes a share by 10 to 60% of itself, and typically moves a centre by 0.1 eV, or by 0.3 for an early metal's d and 0.7 for a metal's p."}, "notes": ["Our DFT code projects the states on free atoms' orbitals, made orthogonal by Löwdin's method, and our own script averages over energy, so counts and shares are approximate.", "A shell's centre is the mean energy of the middle 80% of its filled states, over all its element's atoms, and its marks are the means around their 10% and 90% points. Its count includes its share of the bonds, so a formally empty shell has one too.", "What a shell has below the lowest energy that is counted, as in the 2s bands of N, O and F, is left out, so its count can be short.", "Energies are from the Fermi level, and states are counted down to −12 eV, or −17 for As 4s and Te 5s. A shell may have gaps between its marks, so its centre is a mean and needn't be a level. Weight in a distant band can pull a mark far out, and the centre too.", "Densities of states are of both spins, and are converged to about 5%, except beside narrow peaks and in dips. Those at the Fermi level are averaged over about 0.1 eV, so beside a steep edge they take in its tail.", "The rest of the states lies in shells that aren't named, such as most elements' outer s, or in no orbital, as between the atoms. Most metals' empty p shells aren't projected on, so their neighbours' counts and shares take in part of that weight.", "The d shell of La is wide enough to take in part of the neighbours' states, so its weight in the filled states and at the Fermi level can be too high.", "The f shell of La is empty in the free atom, so its count is mixed in from other states, and its weight in the filled states and at the Fermi level depends much on the projection.", "These states are calculated without spin–orbit coupling, which would split Te 5p."], "structure": {"cell": {"a": 4.074, "c": 9.37}, "sites": [["La", "1a", 0, 0, 0], ["La", "1b", 0.5, 0.5, 0.2615], ["Cu", "2c", 0.5, 0, 0.5915], ["As", "1a", 0, 0, 0.4496], ["O", "2c", 0.5, 0, 0.1261], ["Te", "1b", 0.5, 0.5, 0.7796]], "relaxed_in": "r²SCAN", "starting_structure": "a calculated one from the Open Quantum Materials Database"}, "values": {"filled_shells": {"La 5d": {"electrons_per_atom": 1.4, "centre_eV": -3.94, "lower_mark_eV": -6.3, "upper_mark_eV": -1.6}, "La 4f": {"electrons_per_atom": 0.2, "centre_eV": -2.96, "lower_mark_eV": -4.3, "upper_mark_eV": -0.7}, "Cu 3d": {"electrons_per_atom": 9.7, "centre_eV": -2.64, "lower_mark_eV": -3.8, "upper_mark_eV": -1.3}, "As 4s": {"electrons_per_atom": 1.7, "centre_eV": -10.88, "lower_mark_eV": -11.3, "upper_mark_eV": -7.1}, "As 4p": {"electrons_per_atom": 4.1, "centre_eV": -2.67, "lower_mark_eV": -4.9, "upper_mark_eV": -0.4}, "O 2p": {"electrons_per_atom": 4.7, "centre_eV": -3.71, "lower_mark_eV": -4.5, "upper_mark_eV": -2.8}, "Te 5s": {"electrons_per_atom": 1.8, "centre_eV": -11.51, "lower_mark_eV": -12.0, "upper_mark_eV": -8.4}, "Te 5p": {"electrons_per_atom": 4.7, "centre_eV": -3.04, "lower_mark_eV": -5.0, "upper_mark_eV": -0.6}}, "states_at_the_fermi_level_per_eV_per_atom": 0.22, "mean_states_per_eV_per_atom_in_ranges_from_the_fermi_level": {"−1.5 to 0 eV": 0.52, "−0.3 to 0 eV": 0.28, "0 to 0.3 eV": 0.24, "0 to 1.5 eV": 0.083}, "shares_at_the_fermi_level_percent": {"As 4p": 40, "Cu 3d": 27, "Te 5p": 16, "La 5d": 6, "O 2p": 2, "La 4f": 2, "As 4s": 1, "the rest": 5}, "states_at_the_fermi_level_per_eV_per_atom_of_its_element": {"La 5d": 0.054, "La 4f": 0.021, "Cu 3d": 0.24, "As 4s": 0.012, "As 4p": 0.71, "O 2p": 0.022, "Te 5s": 0.004, "Te 5p": 0.28}}, "ground_state": {"method": "r²SCAN", "program": "our DFT code", "energy_above_hull_meV_per_atom": 59, "magnetic_order": "none"}, "notes_on_the_results": {"notes": ["Within 1.5 eV of the Fermi level the density of states, per eV and atom and averaged over about 0.1 eV, is highest (0.70) at −0.85 eV. It stays above half of that from −1.53 to −0.28 eV, which reaches beyond those 1.5 eV. Within 1.5 eV of the Fermi level it is lowest (0.000) at +1.30 eV."]}, "run_times": {"this_property": ["Our DFT code, r²SCAN single point with density of states (8 atoms, 324 k-points, 1,792-point k-mesh for the density of states): 22 s on 16 vCPUs (AMD EPYC)."]}}